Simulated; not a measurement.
{"property": "migration barrier of a dopant or an impurity", "host": "Si2N2O", "host_structure": "orthorhombic", "guest": "Al", "defect": "interstitial Al", "charge": 3, "unpaired_electrons": 0, "choice_of_charge": "A rough first look in r²SCAN tried the charges +3 and +1. This one was taken as the lowest of those over part of the gap. It needn't be the stable one at a given Fermi level.", "definition": "The highest point of the lowest path that was found on which the guest can travel without end in at least one direction, counted from the defect's lowest form (a form is a relaxed local minimum), at a fixed charge and spin. As for diffusion in equilibrium, the path needn't pass through that form, though a guest that starts there has to get out of it first. The guest may take a host atom's site while that atom stays beside it (within 3.3 Å for the lowest form, unless the path has a lower one, and about 4.7 Å on the way, or 0.3 Å more in the larger cell). It leaves out the energy to form the defect, and any trapping at others.", "method": "Plane-wave PAW DFT in our DFT code, on the host's r²SCAN lattice, with the supercell fixed and all atoms free. Forms were relaxed from many starts and joined by climbing-image elastic bands, in r²SCAN at 420 eV, in 80 sites with one mean-value k-point. The search then went on from its low forms and hops in 240 sites with the Γ point. In all it took 97 relaxations and 58 bands in r²SCAN. r²SCAN's barrier is from single points on the deciding structures, at 520 eV with one mean-value k-point. HSE06's adds to each of those the change from r²SCAN to HSE06 in the 80-site cell, where both relaxed the forms and the bands. HSE06 had no search of its own. The barrier has no spin polarisation. Single points at 420 eV, with the searches' k-points, then tested the lowest form and the highest saddle against r²SCAN's triplet and, if that lay under 2.5 eV above, against a start with opposite spins. Warnings about magnetism can come from those. A charged cell has a uniform background, and no correction, which would nearly cancel in a barrier. There is no zero-point, thermal, spin–orbit or added dispersion term.", "known_errors": "Against measured barriers of interstitials, r²SCAN missed 13 in covalent semiconductors, mostly silicon, by 0.11 eV on average (at worst 0.75 too low); 5 of H, Li and He in TiO₂, SnO₂ and In₂O₃ by 0.42 eV on average (at worst 1.15 too low); and 10 loosely measured ones, most in nitrides, by 0.43 eV on average (at worst 1.15 too low). HSE06 did about as well. None was of a halogen or in HfO₂, ZrO₂ or Al₂O₃, and a measured barrier can include trapping or be along a harder direction. The search can miss a lower form or path. A second one, with other random starts and twice the effort, moved 3 of 97 barriers by over 0.1 eV. VASP, on the same structures, came within 0.02 eV of 18 r²SCAN barriers of closed-shell defects in hosts with a gap, on average, and 0.11 at worst.", "migration_barrier_eV": {"r2SCAN": 0.82, "HSE06": 0.84}, "r2SCAN_barrier_is_for_travel": "along [0 0 1]", "directions": {"about": "These are r²SCAN's as relaxed, and those by extent count from form A. Directions and planes are in the conventional cell, and stand for their equivalents, which together may span more dimensions than one path does. All but the lowest had a lighter search, and so are upper bounds.", "r2SCAN_barriers_by_extent_of_travel_eV": {"along [0 0 1]": 0.82, "within the (1 0 0) plane": 3.52, "in all three dimensions": 3.69}}, "path": {"about": "Structures and energies here are r²SCAN's as relaxed, before the final single points, and energies count from form A. A letter stands for all of a form's copies by symmetry, and a hop may be taken either way. Up to five of the lowest forms are listed, with those on the path. Other atoms than those named may lie well off their sites.", "forms": {"A": {"r2SCAN_energy_eV": 0.0, "is": "Al between the sites. Nearest to the guest are 3 O at 1.95 to 1.98 Å and 2 N at 1.96 Å."}, "B": {"r2SCAN_energy_eV": 0.02, "is": "Al between the sites. Nearest to the guest are 3 O at 2.01 to 2.22 Å and 2 N at 2.05 Å."}, "C": {"r2SCAN_energy_eV": 2.59, "is": "Al on a site of Si, with a displaced Si atom 2.6 Å from it. Nearest to the guest are 2 N at 1.74 to 1.77 Å, 1 O at 1.84 Å and 1 N at 1.98 Å."}}, "hops": [{"hop": 1, "between": ["A", "B"], "largest_moves": "Al by 3.5 Å", "r2SCAN_energies_along_it_eV": [0.0, 0.09, 0.09, 0.32, 0.7, 0.77, 0.82, 0.68, 0.07, 0.02], "is_the_highest": true}, {"hop": 2, "between": ["B", "A"], "largest_moves": "Al by 0.7 Å", "r2SCAN_energies_along_it_eV": [0.02, 0.07, 0.12, 0.06, 0.0]}], "a_sequence_of_hops_that_repeats": [1, 2], "at_the_highest_saddle": "Nearest to the guest are 2 O at 1.80 to 1.83 Å and 2 N at 2.24 Å."}, "r2SCAN_as_relaxed_by_sites_in_the_supercell_eV": {"80": 0.84, "240": 0.82, "80, for the larger cell's form and saddle": 0.83}, "structures": {"about": "The cells are the host's r²SCAN ones. The atoms are those within 4.5 Å of the guest, in Å from it, as r²SCAN relaxed them. The saddle needn't lie beside the lowest form.", "space_group": "Cmc2_1 (36)", "conventional_cell_ang": [[8.884, 0.0, 0.0], [0.0, 5.501, 0.0], [0.0, 0.0, 4.856]], "supercell_ang": [[8.884, 11.003, 0.0], [8.884, -11.003, 0.0], [8.884, 0.0, -14.568]], "lowest_form": ["Al 0.00 0.00 0.00", "O 0.00 1.95 0.04", "O 0.00 -0.09 -1.95", "N -1.88 0.37 -0.40", "N 1.88 0.37 -0.40", "O 0.00 -0.02 1.98", "Si -1.68 2.03 0.31", "Si 1.68 2.02 0.31", "Si -1.65 0.29 -2.18", "Si 1.65 0.29 -2.18", "O 0.00 -3.04 0.04", "Si 2.98 -0.87 0.30", "Si -2.98 -0.87 0.30", "Si 1.62 0.30 2.66", "Si -1.62 0.30 2.66", "N 2.52 -0.96 1.94", "N -2.52 -0.96 1.94", "N 1.97 1.83 1.95", "N -1.97 1.83 1.95", "N -2.52 -2.31 -0.50", "N 2.52 -2.31 -0.50", "Si -1.57 -3.55 0.27", "Si 1.57 -3.55 0.27", "N -1.91 1.80 -2.90", "N 1.91 1.80 -2.90", "N -2.49 -0.96 -2.93", "N 2.49 -0.96 -2.93", "N -2.50 3.22 -0.51", "N 2.50 3.22 -0.51", "Si -2.88 -2.48 -2.18", "Si 2.89 -2.49 -2.18", "O 4.47 -0.41 -0.02", "O -4.47 -0.41 -0.02"], "highest_saddle": ["Al 0.00 0.00 0.00", "O 0.00 -1.29 1.25", "O 0.00 1.63 -0.83", "N -2.13 -0.17 0.70", "N 2.13 -0.17 0.70", "Si 1.65 -1.62 1.60", "Si -1.65 -1.62 1.60", "N 1.78 -1.62 -1.59", "N -1.78 -1.62 -1.59", "Si -1.66 2.34 -0.85", "Si 1.66 2.34 -0.85", "Si -2.85 -0.42 -0.91", "Si 2.85 -0.42 -0.91", "N -2.51 1.09 -1.65", "N 2.51 1.09 -1.65", "N -1.96 2.50 0.81", "N 1.96 2.50 0.81", "Si -2.83 1.25 1.59", "Si 2.83 1.25 1.59", "Si 1.58 -3.23 -0.88", "Si -1.58 -3.23 -0.87", "O 0.00 -3.57 -1.04", "N 2.00 -3.05 0.79", "N -2.00 -3.05 0.79", "O 0.00 -1.15 -3.60", "Si -1.56 -1.52 -3.34", "Si 1.56 -1.52 -3.34", "N -1.96 -1.68 3.24", "N 1.96 -1.68 3.24", "O 0.00 1.98 3.70", "N -2.48 1.07 3.24", "N 2.48 1.07 3.24", "O 0.00 4.29 1.31"]}, "warnings_in_any_run_including_those_set_aside": {"cutoff_below_recommended": "The cutoff of 420 eV is below the recommended 500 eV.", "neb_end_point": "The first end point is at least 0.010 eV higher than another geometry on the same side of the energy maximum, so the barrier from this end point is underestimated."}, "run_times": ["a first look at one charge, with several r²SCAN relaxations side by side, in our DFT code (81 atoms): 104 s on 16 vCPUs (AMD EPYC).", "a stretch of the search, which is many r²SCAN relaxations and elastic bands, in our DFT code, 2 runs (81 to 241 atoms): 1,138 to 3,032 s each on 16 vCPUs (AMD EPYC).", "r²SCAN single point, in our DFT code, 2 runs (81 atoms): 12 to 15 s each on 16 vCPUs (AMD EPYC).", "r²SCAN single point, at the higher cutoff and on the finer mesh, in our DFT code, 3 runs (241 atoms): 43 to 61 s each on 16 vCPUs (AMD EPYC).", "relaxations in r²SCAN and then in HSE06, in our DFT code, 2 runs (81 atoms): 47 to 55 s each on 16 vCPUs (AMD EPYC).", "elastic bands in r²SCAN and then in HSE06, with their ends' relaxations, in our DFT code (81 atoms): 316 s on 16 vCPUs (AMD EPYC).", "HSE06 single point, in our DFT code (81 atoms): 43 s on 16 vCPUs (AMD EPYC).", "r²SCAN single points that test a closed shell against spin-polarised states, in our DFT code, 3 runs (81 to 241 atoms): 34 to 105 s each on 16 vCPUs (AMD EPYC)."]}